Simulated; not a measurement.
{"formula": "MnCo2GaN", "space_group": "P4/mmm", "property": "magnetic moments under pressure", "method": {"name": "r²SCAN, from cells of slightly less and more volume with the shape and atoms relaxed, at 0 K", "program": "dft", "known_error": "In our tests of r²SCAN on three strongly magnetic metals, the net moment's fall with pressure was within 12% of the measured one in two of them, but three times too small in YFe₂, and in 29 crystals whose d ln m/d ln V was 1 or more, another meta-GGA found no magnetic order in half, and typically differed by a factor of two in the rest."}, "notes": ["The remaining notes are on the crystal's structure and ground state.", "r²SCAN can give a metal moments that are too large, or that the real one lacks, and can choose the wrong order.", "r²SCAN puts the magnetic metals Cr, Fe and Co too low in energy beside many of their compounds, so this crystal's energy above the hull may be too high."], "caution": "Some of these results are doubtful; see the notes after them.", "structure": {"cell": {"a": 3.769, "c": 3.836}, "sites": [["Mn", "1a", 0, 0, 0], ["Co", "2e", 0, 0.5, 0.5], ["Ga", "1c", 0.5, 0.5, 0], ["N", "1b", 0, 0, 0.5]], "relaxed_in": "r²SCAN", "starting_structure": "a calculated one from the Alexandria database"}, "values": {"log_moment_slope_with_log_volume": 1.03, "hydrostatic_bulk_modulus_GPa": 187}, "ground_state": {"method": "r²SCAN", "program": "dft", "energy_above_hull_meV_per_atom": 172, "magnetic_order": "ferromagnetic", "kind_of_order_is_decided_in_this_method": false}, "notes_on_the_results": {"notes": ["With 2% less and more volume (steps of 0.02 in ln V), and the shape and atoms relaxed, in the same magnetic order, the pressure changes by +3.88 and −3.61 GPa, which is a bulk modulus of 187 GPa. Each 1% of volume changes a by 0.33% and c by 0.33%.", "The integral of the spin density's size, which is 1.18 μB per atom, changes by −2.22% when squeezed and by +1.90% when stretched, so d ln m/d ln V is 1.03. The net moment changes by −0.106 and +0.083 μB per formula unit.", "Its elastic constants didn't settle whether the structure is mechanically stable, and these results are for it with its symmetry kept.", "The remaining notes are on the crystal's structure and ground state.", "The magnetic order is undecided, since the lowest states are too close to rank with confidence."]}, "run_times": {"this_property": ["r²SCAN relaxation in a fixed cell, 5 runs (5 atoms, 1,568 k-points, spin-polarised, 1 step): 7 to 10 s each on 16 vCPUs, summing to 42 s."]}}